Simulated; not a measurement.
{"step": "CH3CCH3* → CH3CCH2* + H*", "face": "θ-CuAl₂(101)", "about": "Part of a network of reactions for the thermal atomic layer deposition of CuAl2 on itself. The slab was cut from the crystal at rev-vdW-DF2's lattice (a = 6.044, c = 4.870 Å), and is 6.3 Å thick, with its lowest 42% of atoms held and Al and Cu outermost. In rev-vdW-DF2 its surface energy is 20% above that of the lowest face that was tried, (001), at chemical potentials midway between those of the film's equilibria with its two neighbouring solids. In rev-vdW-DF2's tests of this slab with Cl, CO and an adatom, a finer k-mesh than the energies' moved an energy of adsorption by up to 0.03 eV (2.5%), a wider cell (where the site was the same) by 0.01 eV (1.1%), and more held layers by 0.11 eV (10.4%), where the percentages are of those energies' mean size. By rev-vdW-DF2's static energies this ending would take up more Al even at the film's Al-poor limit, so a lone fragment here binds to a face that would probably be partly covered. The film is taken to be this form of the crystal, though it may grow in another, or be amorphous.", "method": "Plane-wave PAW DFT in our DFT code. rev-vdW-DF2 made the structures and vibrations, from starts that learned potentials proposed, and r²SCAN+rVV10, optB88-vdW and RPBE are single points on those structures. optB88-vdW is close kin to rev-vdW-DF2, so their agreement shows little, and RPBE has no dispersion, so it binds large fragments too weakly. A star marks what is adsorbed. Each fragment is alone in its cell on a clean face, where a film that grows is crowded and rough. Energies are electronic, with no zero-point energy unless they say so. The slab is Al48Cu24, with its lowest 30 atoms held, in a cell of 1.41 nm² by 22.5 Å, with a dipole correction. Its k-mesh is 2×2 shifted for structures and 3×3 shifted for energies, which are extrapolated from a Gaussian smearing of 0.2 eV. Each energy had a search for lower electronic states. rev-vdW-DF2's also tested for a magnet, and the other methods have spin only where it found one. Wavenumbers are with the slab held still, so by the reduced mass the stretch of a bond to one of its atoms is too low, by up to about half where that atom is much the lighter. Reactants and products are each at their lowest found, and apart, from runs that aren't among those timed here. Atoms count as bonded within 1.22 times the sum of their covalent radii plus 0.1 Å, and hollows of different stacking aren't told apart.", "search": "The learned potential PET-MAD began 18 scans and 40 guesses with the bonds half made, and refined the lowest, which it also tried at 24 other places. Another learned potential climbed from 32 copies of the lowest tops. DFT tried 4 of the lowest paths, and a lower one may exist. Moves between sites and conformers are taken to be faster than the step. One calculator jumped between all these structures, which is the likely cause of any warning on its trajectory's energy.", "known_errors": ["Against 15 barriers of small molecules on Ru, Rh, Ir and NiAl, derived from measurements (three are those of functionals that match molecular beams, one of them RPBE), the mean absolute error was 0.41 eV (46% of the mean size) in rev-vdW-DF2, 0.50 (55%) in r²SCAN+rVV10, 0.35 (39%) in optB88-vdW and 0.16 (18%) in RPBE. On average rev-vdW-DF2 put the 7 from the gas 0.56 eV (77%) too low, the 5 splittings on the surface 0.29 eV (31%) too low and the 3 recombinations 0.28 eV (22%) too high. In rev-vdW-DF2, 29 differences between them of over 0.2 eV (0.87 on average) were 58% off, and 86% had the right sign. So rev-vdW-DF2 missed our pass mark (0.2 eV and 25%, with differences under 50% off and 85% right in sign). RPBE met it. Trends between faces are barely tested. No measured case had a halogen, a precursor or a large ligand, or was on Mo or a silicide.", "A random 162 steps were searched again on PET-MAD alone, about three times as hard and from another seed. In rev-vdW-DF2 its top was over 0.1 eV lower (about 14% of a typical barrier) in 24, and that much higher in 11. Only 10 of the lower ones were converged saddles that lead to the products, and those were at most 0.5 eV lower.", "As a test of the program alone, VASP made r²SCAN+rVV10 single points on the same structures for 1099 steps of smaller fragments without spin. Its barriers differed from our DFT code's by a mean 0.004 eV (0.6% of their mean size), and by at most 0.03."], "outcome": "The top is a saddle that was converged on DFT's forces, with a negative curvature along its mode. DFT relaxations from its two sides gave the structures before and after it. Those could stop at 0.05 eV/Å, so either may be a shelf and no true minimum.", "top_above_the_reactants_eV": {"rev-vdW-DF2": 0.97, "r²SCAN+rVV10": 0.93, "optB88-vdW": 1.03, "RPBE": 1.04, "range": "0.11 eV, 11% of their mean size (0.10 eV without RPBE)"}, "reaction_energy_eV": {"rev-vdW-DF2": -0.11, "r²SCAN+rVV10": -0.31, "optB88-vdW": -0.1, "RPBE": -0.06, "range": "0.25 eV, 172% of their mean size (0.21 eV without RPBE)", "signs": "agree"}, "rates": {"about": "By transition-state theory, at kT/h over the highest in free energy of the top and the two sides, with no tunnelling, diffusion or count of equivalent paths. Where two fragments meet, a constant is per site, and is to be multiplied by both coverages. The adsorbate's atoms vibrate harmonically on a rigid slab, with imaginary modes and those under 50 cm⁻¹ raised to that, which understates the entropy of what is loosely bound.", "°C": [200, 300, 400], "forward": {"rev-vdW-DF2_zero_point_change_to_the_top_eV": -0.14, "rev-vdW-DF2_prefactor_over_the_top_at_300_°C_per_s": "3.4e+12", "log10_rate_constant_per_s": {"rev-vdW-DF2": [3.7, 5.3, 6.4], "r²SCAN+rVV10": [4.1, 5.6, 6.6], "optB88-vdW": [3.0, 4.7, 5.9], "RPBE": [2.9, 4.7, 5.9], "range": [1.2, 0.9, 0.7], "range_without_RPBE": [1.1, 0.9, 0.7]}}, "backward": {"rev-vdW-DF2_zero_point_change_to_the_top_eV": -0.03, "rev-vdW-DF2_prefactor_over_the_top_at_300_°C_per_s": "5.5e+12", "log10_rate_constant_per_s": {"rev-vdW-DF2": [1.5, 3.5, 4.9], "r²SCAN+rVV10": [-0.2, 2.1, 3.7], "optB88-vdW": [1.0, 3.1, 4.5], "RPBE": [1.3, 3.4, 4.8], "range": [1.7, 1.4, 1.2], "range_without_RPBE": [1.7, 1.4, 1.2]}}}, "in_rev-vdW-DF2": {"apart": {"CH3CCH3*": "C to 1 Al and 1 Cu", "CH3CCH2*": "C to 1 Cu; C to 1 Al and 1 Cu", "H*": "H to 1 Al and 1 Cu"}, "along_the_path": {"before": {"eV_against_the_top_on_the_structures_mesh": -0.94, "parting_C1–H4_Å": 1.1, "bonded": "C to 1 Al and 1 Cu"}, "top": {"eV_against_the_top_on_the_structures_mesh": 0.0, "parting_C1–H4_Å": 1.53, "bonded": "C to 1 Cu; H to 1 Cu; C to 1 Al and 1 Cu"}, "after": {"eV_against_the_top_on_the_structures_mesh": -0.49, "parting_C1–H4_Å": 2.68, "bonded": "C to 1 Cu; H to 2 Al and 1 Cu; C to 1 Al and 1 Cu"}}, "at_the_top": {"bonds_to_the_slab_Å": {"C1–Cu(s)": [2.27], "H4–Cu(s)": [1.65], "C5–Al(s)": [1.98], "C5–Cu(s)": [2.18]}, "own_bonds_Å": {"C1–H2": 1.1, "C1–H3": 1.1, "C1–C5": 1.43, "C5–C6": 1.51, "C6–H7": 1.1, "C6–H8": 1.1, "C6–H9": 1.1}, "bader_charge_e": -1.03, "bader_charges_e": {"C1": -0.11, "H2": 0.04, "H3": 0.03, "H4": -0.28, "C5": -0.74, "C6": 0.02, "H7": -0.01, "H8": -0.0, "H9": 0.01}, "work_function_eV": {"clean": 4.6, "with_it": 4.27}, "d_band_centre_of_the_bonded_atoms_when_clean_eV": -3.3, "largest_move_of_a_slab_atom_Å": 0.37, "wavenumbers_cm-1": "1008i 91 135 197 219 240 278 415 435 481 883 934 982 1015 1079 1164 1262 1351 1398 1416 1428 1435 2891 2937 2946 2964 3019", "structure_Å": "C1 0.00 0.00 1.74; H2 0.32 -0.55 2.64; H3 -1.07 -0.11 1.51; H4 0.26 -1.14 0.76; C5 0.66 1.22 1.42; C6 1.75 1.70 2.35; H7 2.46 2.39 1.86; H8 2.33 0.86 2.78; H9 1.30 2.26 3.19; Cu(s) 1.24 -0.17 -0.15; Al(s) -0.12 2.31 -0.03"}}, "run_times": ["a search for a fragment's poses with the learned potential PET-MAD (81 atoms): 322 s on 16 vCPUs (Intel Xeon).", "a search for a step's saddles with the learned potential PET-MAD (81 atoms): 590 s on 16 vCPUs (AMD EPYC).", "rev-vdW-DF2 search for a saddle and its ends in our DFT code, with the learned potential PET-MAD choosing the steps, 2 runs (81 atoms): 430 to 641 s each on 16 vCPUs (AMD EPYC).", "rev-vdW-DF2 relaxation of a slab in our DFT code (72 atoms): 53 s on 16 vCPUs (Intel Xeon).", "rev-vdW-DF2 single point on a slab in our DFT code, with a search for lower electronic states, 3 runs (72 to 81 atoms): 18 to 467 s each on 16 vCPUs (AMD EPYC, Intel Xeon).", "r²SCAN+rVV10 single point on a slab in our DFT code, with a search for lower electronic states, 2 runs (72 to 81 atoms): 140 to 152 s each on 16 vCPUs (AMD EPYC, Intel Xeon).", "optB88-vdW single point on a slab in our DFT code, with a search for lower electronic states, 2 runs (72 to 81 atoms): 28 to 177 s each on 16 vCPUs (AMD EPYC, Intel Xeon).", "RPBE single point on a slab in our DFT code, with a search for lower electronic states, 2 runs (72 to 81 atoms): 21 to 64 s each on 16 vCPUs (AMD EPYC, Intel Xeon).", "searches for saddles and their ends with a learned potential, and not DFT (81 atoms): 21 s on one shared H100.", "rev-vdW-DF2 force constants of an adsorbate by finite differences in our DFT code, 2 runs (81 atoms): 390 to 441 s each on 16 vCPUs (AMD EPYC, Intel Xeon)."]}